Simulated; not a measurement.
{"formula": "CaYAuTe2Se", "space_group": "Cmcm", "property": "Bader charges", "method": {"name": "r²SCAN+rVV10, with Bader's analysis of the density", "program": "our DFT code", "known_error": "In our tests on over 100 crystals, our DFT code's and VASP's mean charges of an element differed by 0.01 e in the median, and by about 0.3 e at most, in perchlorates, where our DFT code's match a calculation with all the electrons."}, "notes": ["A Bader charge is not an oxidation state: in a salt it's usually smaller, and in an alloy it also counts how the atoms share the space.", "Our own script averages the atoms' charges, and gives any maximum of the density on a bond between two like atoms of a non-metal or metalloid to those atoms.", "The values leave out spin–orbit coupling.", "The remaining notes are on the crystal's structure and ground state.", "Without spin–orbit coupling, a narrow gap in r²SCAN+rVV10 of a compound of Sb, Te, Hg or Tl can be too wide as well as too narrow.", "With spin–orbit coupling a gap in r²SCAN+rVV10 is usually too narrow, so it needn't be nearer the real one than the gap without."], "structure": {"cell": {"a": 4.235, "b": 14.284, "c": 10.658}, "sites": [["Ca", "4c", 0, 0.2595, 0.25], ["Y", "4a", 0, 0, 0], ["Au", "4c", 0, 0.5234, 0.25], ["Te", "8f", 0, 0.3486, 0.5598], ["Se", "4c", 0, 0.9098, 0.25]], "relaxed_in": "r²SCAN+rVV10", "starting_structure": "a calculated one from the Open Quantum Materials Database"}, "values": {"mean_charges_e": {"Ca": 1.5, "Y": 1.89, "Au": -0.38, "Te": -0.99, "Se": -1.03}, "mean_basin_volumes_Å3": {"Ca": 14.9, "Y": 15.6, "Au": 24.8, "Te": 38.4, "Se": 29.1}}, "ground_state": {"method": "r²SCAN+rVV10", "program": "our DFT code", "energy_above_hull_meV_per_atom": 104, "magnetic_order": "none"}, "run_times": {"this_property": ["Our DFT code, r²SCAN+rVV10 single point with Bader charges (12 atoms, 144 k-points): 41 s on 4 vCPUs (AMD EPYC)."]}}